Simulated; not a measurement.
{"formula": "In3Al", "space_group": "R-3m", "property": "orbital make-up of the electronic states", "method": {"name": "r²SCAN, with Löwdin's projections of the states", "program": "our DFT code", "known_error": "In our tests on 61 crystals, our DFT code and VASP agreed within 0.05 eV on a centre and 1 point on a share nine times in ten, but another choice of orbitals often changes a share by 10 to 60% of itself, and typically moves a centre by 0.1 eV, or by 0.3 for an early metal's d and 0.7 for a metal's p."}, "notes": ["Our DFT code projects the states on free atoms' orbitals, made orthogonal by Löwdin's method, and our own script averages over energy, so counts and shares are approximate.", "A shell's centre is the mean energy of the middle 80% of its filled states, over all its element's atoms, and its marks are the means around their 10% and 90% points. Its count includes its share of the bonds, so a formally empty shell has one too.", "Energies are from the Fermi level, and states are counted down to −17 eV. A shell may have gaps between its marks, so its centre is a mean and needn't be a level. Weight in a distant band can pull a mark far out, and the centre too.", "Densities of states are of both spins, and are converged to about 5%, except beside narrow peaks and in dips. Those at the Fermi level are averaged over about 0.1 eV, so beside a steep edge they take in its tail.", "The rest of the states lies in shells that aren't named, such as most elements' outer s, or in no orbital, as between the atoms.", "These states are calculated without spin–orbit coupling, which would split In 5p."], "structure": {"cell": {"a": 3.239, "c": 31.652}, "sites": [["In", "3a", 0, 0, 0], ["In", "6c", 0, 0, 0.243], ["Al", "3b", 0, 0, 0.5]], "relaxed_in": "r²SCAN", "starting_structure": "a calculated one from the Alexandria database"}, "values": {"filled_shells": {"In 5s": {"electrons_per_atom": 1.3, "centre_eV": -4.56, "lower_mark_eV": -8.7, "upper_mark_eV": -0.9}, "In 5p": {"electrons_per_atom": 1.7, "centre_eV": -3.85, "lower_mark_eV": -8.1, "upper_mark_eV": -0.7}, "Al 3p": {"electrons_per_atom": 1.8, "centre_eV": -3.83, "lower_mark_eV": -8.2, "upper_mark_eV": -0.6}}, "states_at_the_fermi_level_per_eV_per_atom": 0.45, "mean_states_per_eV_per_atom_in_ranges_from_the_fermi_level": {"−1.5 to 0 eV": 0.42, "−0.3 to 0 eV": 0.42, "0 to 0.3 eV": 0.42, "0 to 1.5 eV": 0.45}, "shares_at_the_fermi_level_percent": {"In 5p": 49, "In 5s": 24, "Al 3p": 17, "the rest": 10}, "states_at_the_fermi_level_per_eV_per_atom_of_its_element": {"In 5s": 0.14, "In 5p": 0.29, "Al 3p": 0.3}}, "ground_state": {"method": "r²SCAN", "program": "our DFT code", "energy_above_hull_meV_per_atom": 131, "magnetic_order": "none"}, "notes_on_the_results": {"notes": ["Within 1.5 eV of the Fermi level the density of states, per eV and atom and averaged over about 0.1 eV, is highest (0.48) at +0.65 eV. Within 1.5 eV of the Fermi level it is lowest (0.40) at the lower end of that range.", "The remaining notes are on the crystal's structure and ground state.", "Another structure of this formula, one built by analogy with a form of TlIn₃, in space group P4/mmm, lies 9 meV per atom below the crystal."]}, "run_times": {"this_property": ["Our DFT code, r²SCAN single point with density of states (4 atoms, 13×13×13 k-mesh, 23×23×23 k-mesh for the density of states): 13 s on 16 vCPUs (AMD EPYC)."]}}